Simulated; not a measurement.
{"formula": "MgNb4VO12", "space_group": "P1", "property": "altermagnetism and spin splitting", "method": {"name": "r²SCAN+U (U = 1 eV on V)", "program": "dft", "known_error": "Its classing of a given order agreed with a second analysis for all 137 antiferromagnets in our tests, so it is as sure as the calculated order and structure."}, "notes": ["The remaining notes are on the crystal's structure and ground state.", "In our tests on oxides, the gap in r²SCAN with a U missed measured ones by 0.5 eV on average, and was about as often too wide as too narrow.", "r²SCAN+U can choose the wrong magnetic order, or give one to a crystal that really has none."], "caution": "The crystal's structure or ground state is in some doubt; see the notes after the results.", "structure": {"cell": {"a": 5.144, "b": 5.516, "c": 7.707, "alpha": 84.37, "beta": 89.74, "gamma": 89.84}, "sites": [["Mg", "1a", 0, 0.0004, -0.0003], ["Nb", "1a", 0.0062, 0.4387, 0.7104], ["Nb", "1a", 0.0103, 0.4079, 0.2345], ["Nb", "1a", 0.5074, 0.9383, 0.7113], ["Nb", "1a", 0.5068, 0.9095, 0.2382], ["V", "1a", 0.5098, 0.5132, 0.0121], ["O", "1a", 0.118, 0.3952, 0.4576], ["O", "1a", 0.1957, 0.0817, 0.7796], ["O", "1a", 0.1991, 0.7046, 0.1333], ["O", "1a", 0.3088, 0.1957, 0.1355], ["O", "1a", 0.3182, 0.5809, 0.7799], ["O", "1a", 0.3958, 0.8981, 0.4614], ["O", "1a", 0.6402, 0.8704, 0.956], ["O", "1a", 0.6855, 0.5759, 0.2507], ["O", "1a", 0.7042, 0.2056, 0.6575], ["O", "1a", 0.8116, 0.7074, 0.6532], ["O", "1a", 0.8262, 0.0775, 0.2429], ["O", "1a", 0.8781, 0.3741, 0.9553]], "relaxed_in": "r²SCAN+U (U = 1 eV on V)", "starting_structure": "a calculated one from the Materials Project"}, "values": {"is_altermagnet": false, "largest_spin_moment_within_a_sphere_μB": 2.02}, "ground_state": {"method": "r²SCAN+U", "program": "dft", "energy_above_hull_meV_per_atom": 65, "magnetic_order": "antiferromagnetic"}, "notes_on_the_results": {"notes": ["In the calculated order, spins are opposed in all of the V–V pairs at 5.14 Å and in all at 5.52 Å. The real crystal's pattern can be another.", "It isn't an altermagnet, since a translation takes one spin's atoms to the other's, which makes the two spins' bands the same at every k-point. None of the orders that were searched is one.", "The remaining notes are on the crystal's structure and ground state.", "Learned potentials relaxed some other structures of this formula and put them higher, and DFT didn't calculate them, so one may still be lower."]}}